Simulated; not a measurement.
{"formula": "LaCoZn", "space_group": "P-62m", "property": "plasma frequency and Fermi velocity", "method": {"name": "r²SCAN", "program": "The DFT code and BoltzTraP2 26.3.1", "known_error": "In our tests on 28 metals, its plasma frequencies missed the measured ones by 13% in the median and were mostly too high, most of all in the magnets Fe and FeSn, at 1.7 and 2.6 times the measured."}, "notes": ["BoltzTraP2 interpolated the bands from 1785 irreducible k-points. The sums over the Fermi surface are at 300 K, without spin–orbit coupling, averaged over magnetic domains. The plasma frequency is Drude's, unscreened. All electrons are taken to have one mean free path λ, which isn't calculated. Correlations that make electrons heavier are left out.", "These are the figures of the magnetic order that is given, and can change much with that order.", "The remaining notes are on the crystal's structure and ground state.", "r²SCAN puts the magnetic metals Cr, Fe and Co too low in energy beside many of their compounds, so one that has been made can seem unstable, most of all where that element is among its competing phases.", "r²SCAN can give a metal moments that are too large, or that the real one lacks, and can choose the wrong order."], "caution": "The crystal's structure or ground state is in some doubt; see the notes after the results.", "structure": {"cell": {"a": 7.348, "c": 3.882}, "sites": [["La", "3f", 0.4206, 0, 0], ["Co", "1a", 0, 0, 0], ["Co", "2d", "1/3", "2/3", 0.5], ["Zn", "3g", 0.7731, 0, 0.5]], "relaxed_in": "r²SCAN", "starting_structure": "a calculated one from the Alexandria database"}, "values": {"plasma_frequency_eV": 2.09, "rms_fermi_velocity_1e5_m_per_s": 2.28, "resistivity_times_mean_free_path_1e-16_ohm_m2": 29.7, "lowest_plasma_frequency_eV": 1.95, "highest_plasma_frequency_eV": 2.35, "resistivity_times_mean_free_path_along_best_axis_1e-16_ohm_m2": 25.3, "resistivity_times_mean_free_path_along_worst_axis_1e-16_ohm_m2": 32.5}, "ground_state": {"method": "r²SCAN", "program": "dft", "energy_above_hull_meV_per_atom": 166, "magnetic_order": "antiferromagnetic"}, "notes_on_the_results": {"notes": ["The plasma frequency is 1.95 eV in the ab plane and 2.35 along c, with a root mean square of 2.09. On their own k-mesh, these sums have 0.65 states per eV and atom at the Fermi level.", "The resistivity times λ is 32.5 × 10⁻¹⁶ Ω m² in the ab plane and 25.3 along c, with a harmonic mean of 29.7.", "The remaining notes are on the crystal's structure and ground state.", "Another structure of this formula, one from OQMD in space group C2/m, lies 93 meV per atom below the crystal.", "In its magnetic order, a distortion strains the crystal by up to 1.9% and shifts atoms by up to 0.05 Å, which is averaged out in the structure that is given."]}, "run_times": {"this_property": ["r²SCAN single point with band energies, 14 runs (18 atoms, 312 k-points, spin-polarised): from 80 s (bands at 48 k-points) to 6.0 min (bands at 357 k-points) on 16 vCPUs (Intel Xeon), summing to 56 min.", "BoltzTraP2, band interpolation and Boltzmann transport, 5 runs (18 atoms, 24 bands): from 3 s (48 irreducible k-points) to 19 s (1,785 irreducible k-points) on 4 vCPUs (AMD EPYC), summing to 35 s.", "Together these used 15 vCPU-hours."]}}